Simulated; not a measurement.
{"formula": "Si2ON2", "space_group": "Cmc2_1", "property": "point defect", "of": {"defect": "Ni on Si's site"}, "method": {"name": "r²SCAN supercell at one k-point, searched from several starting structures in PBEsol, corrected for its size, and set against HSE06's band edges, with the energies of the states that are stable or nearly so from a larger supercell of 160 atoms", "program": "VASP 6.6.1, with our DFT code for the band edges and the permittivity, and pydefect 0.10.1 for the correction", "known_error": "Twenty-nine levels of Ti to Cu, nearly all in tetrahedral semiconductors, were 0.2 eV from measured ones on average, but both in gaps of over 3.5 eV were 0.8 too high; formation energies were 0.5 eV off for Schottky and Frenkel pairs, nearly all in halides, and a like calculation of neutral oxygen vacancies was 0.8 eV off; those tests had no larger supercell. This method failed a later check on 3d metals on a host atom's site, though it would have passed without the cases in Ge. It missed 8 of 35 measured levels, and we allowed at most a fifth. With each missed one put at a band edge, it was off by 19% of the gap on average, and a guess of mid-gap by 23%. That leaves out 10 more, which it hadn't been run for. Of the 19 in hosts other than Ge it missed 1, and was off by 10%, against that guess's 24%."}, "notes": ["Charges from +2 to −4 were calculated, in a supercell of 80 atoms whose images lie 10.5 Å apart. There, at one mean-value k-point, away from Γ, VASP relaxed 56 defect structures with PBEsol, and then, with r²SCAN, the best at each charge that the defect held. A relaxation stops, often at its first step in the second functional, once it is predicted to gain under 4 meV more in the first or 8 meV in the second, and that gain is counted. One that runs out of steps may have up to 50 meV left. The size correction (after Kumagai and Oba) uses a static permittivity of 5.3 to 6.4 by axis.", "The remaining notes are on the crystal's structure and ground state.", "The gap in r²SCAN is typically 20 to 30% too narrow, by our tests."], "caution": "Some of these results are doubtful; see the notes after them.", "values": {"host_band_gap_eV": 6.61, "stable_charges": [1, 0, -1, -2, -3], "further_charges_may_be_stable": true, "transition_levels": [{"charges": "+1/0", "above_valence_band_eV": 0.64, "below_conduction_band_eV": 5.96}, {"charges": "0/-1", "above_valence_band_eV": 1.54, "below_conduction_band_eV": 5.06}, {"charges": "-1/-2", "above_valence_band_eV": 3.77, "below_conduction_band_eV": 2.84}, {"charges": "-2/-3", "above_valence_band_eV": 6.47, "below_conduction_band_eV": 0.13}], "formation_energy_with_fermi_level_at_valence_band_top_eV": {"+2": 5.56, "+1": 5.01, "0": 5.66, "-1": 7.2, "-2": 10.97, "-3": 17.44}, "formation_energy_with_fermi_level_in_mid_gap_eV": 3.9, "growth_for_these_energies": {"favours_the_defect": "most", "chemical_potentials_from_elements_at_0_K_eV": {"Ni": 0.0, "Si": -1.71}, "in_equilibrium_with": ["N₂ gas at 1000 K and 1 bar", "elemental Ni", "solid SiO₂ from the Materials Project"]}, "unpaired_electrons": {"+1": null, "0": null, "-1": 3, "-2": 2, "-3": 1}, "capture_of_a_carrier": {"charge_before": -2, "captures": "hole", "zero_phonon_line_eV": 3.77, "relaxation_energy_eV": 0.81, "mean_phonon_energy_meV": 88, "huang_rhys_factor": 9.1, "classical_barrier_to_nonradiative_capture_eV": 2.72, "emission_peak_if_radiative_eV": 2.96, "emission_width_at_300_K_eV": 0.65}}, "structure": {"cell": {"a": 8.885, "b": 5.501, "c": 4.856}, "sites": [["Si", "8b", 0.1768, 0.1506, 0], ["O", "4a", 0, 0.2108, 0.0513], ["N", "8b", 0.2183, 0.1241, 0.6552]], "relaxed_in": "r²SCAN", "starting_structure": "a measured one from the Crystallography Open Database"}, "ground_state": {"method": "r²SCAN", "program": "our DFT code", "energy_above_hull_meV_per_atom": 0, "magnetic_order": "none"}, "notes_on_the_results": {"notes": ["Aligned by the mean electrostatic potential, HSE06's valence-band top lies 0.71 eV below r²SCAN's, and its conduction-band bottom 0.27 eV above r²SCAN's, whose gap is 5.63 eV with the supercell's settings. Unless it is said below, a deep level stays put while those edges move, so its depth changes by that edge's shift.", "With r²SCAN, VASP also relaxed the states that are stable or nearly so in a larger supercell, of 160 atoms whose images lie 13.2 Å apart, and corrected them likewise. That changed their energies by −0.06 eV at +1, −0.04 eV at 0, −0.06 eV at −1, −0.14 eV at −2 and −0.18 eV at −3. The results include those changes, while the structures, the relaxation that follows a capture and any other state's energy are the first cell's. Counting from the valence-band top, the first cell alone gave (+1/0) at 0.62 eV; (0/−1) at 1.57 eV; (−1/−2) at 3.85 eV; (−2/−3) at 6.51 eV.", "At a charge of −2, with two unpaired electrons and 87% of the atoms' spin on one Ni, it has 1 O at 1.87 Å and 3 N at 1.91 to 1.96 Å, where Si had 1 O at 1.62 Å and 3 N at 1.72 Å. At a charge of −3, with one unpaired electron and 88% of the atoms' spin on one Ni, it has 1 O at 1.87 Å and 3 N at 1.94 to 2.18 Å, where Si had 1 O at 1.62 Å and 3 N at 1.72 Å, and lies 0.5 Å off the site, and one O atom has moved 1.0 Å away from the defect's site. At a charge of −1, with three unpaired electrons and 71% of the atoms' spin on one Ni, it has 1 O at 1.79 Å and 3 N at 1.88 Å, where Si had 1 O at 1.62 Å and 3 N at 1.72 Å. At a charge of 0, with four unpaired electrons and 56% of the atoms' spin on one Ni, it has 1 O at 1.78 Å and 3 N at 1.85 Å, where Si had 1 O at 1.62 Å and 3 N at 1.72 Å. At a charge of +1, with five unpaired electrons and 45% of the atoms' spin on one Ni, it has 1 O at 1.76 Å and 3 N at 1.84 to 1.86 Å, where Si had 1 O at 1.62 Å and 3 N at 1.72 Å.", "At a charge of −2 the defect can capture a hole from the valence-band top, which frees 3.77 eV. The atoms then move, by 2.2 amu^½ Å in mass-weighted distance, and give 0.81 eV to phonons, so the emission peaks at 2.96 eV. Of that relaxation, 0.29 eV is the correction for the cell's size, mostly for the ions' polarisation beyond it. The motion and its forces are only those within the cell. By the forces that set off that motion, the phonons' mean energy is 88 meV, and so the Huang–Rhys factor is 9.1. That makes the band 0.63 eV wide at half its height in the cold, and 0.65 eV at 300 K. The two states' parabolas cross 2.7 eV up, which is the classical barrier to capture without light. Any error in HSE06's gap passes into these energies. Stiff modes rule the phonons' mean energy, so the Huang–Rhys factor is a lower bound. This isn't the light of a transition within Ni's own d or f shells, which wasn't calculated. The hole is taken from its band's edge, though by this method it first traps itself in this crystal, by 0.26 eV, which would lower the zero-phonon line by as much. In our tests in GaN, this method's emission peaks were 0.15 to 0.9 eV too low.", "Where Ni has a partly filled d or f shell, its levels are less sure, since r²SCAN misplaces such a shell. The spin isn't settled, since in the first supercell, with three unpaired electrons the charge of +1 lies only about 0.12 eV higher than with five; and with two unpaired electrons the charge of 0 lies only about 0.06 eV higher than with four. At a charge of +2 a state with two unpaired electrons lay lowest in PBEsol, but had some of its charge in a band. So the one that was kept, with no unpaired electrons, may be an excited state, and that charge more stable than it seems. That near the conduction-band bottom, and at so high a charge, (−2/−3) may not lie in the gap at all, given the error of the correction for the cell's size.", "With the Fermi level at the valence-band top, the formation energy is 25.46 eV at a charge of −4. By these runs that charge is never stable, and in a larger cell the defect may not keep it.", "N₂ and O₂ are taken as no richer than at 1000 K and 1 bar, and all else is at 0 K. With the Fermi level less than 1.12 eV below the conduction-band bottom its energy is below zero, so it would form until it had pushed the Fermi level back.", "At a charge of +2, where it isn't stable, the last carriers may be the band's own, which only so small a cell holds near the defect. The size correction reaches 3.0 eV in the first supercell, so the energy at a charge of −3 is less sure. The level (+1/0) lies inside r²SCAN's own valence band, and would leave the gap if it moved with that edge to HSE06's. The level (−2/−3) lies inside r²SCAN's own conduction band, and would leave the gap if it moved with that edge to HSE06's. By this method, the last electron at a charge of −3 is bound hardly more deeply, if at all, than one that traps itself in the perfect crystal, which gains perhaps 0.17 eV with its self-interaction avoided. So it may belong or pass to the host, and that charge may not be stable. Only the nearest neighbours are listed, so longer bonds may be left out. HSE06 often makes so wide a gap too narrow, by a few tenths of an eV or, in the widest, by over 2 eV, so levels may lie further from one edge or both than is given, and one just inside the true gap may be missed. The edges' error also passes into the formation energies of charged states, and of those with a shallow or localised carrier.", "The functionals r²SCAN and HSE06 agree that this defect can turn positive (a donor level) or negative (an acceptor level), but not on its charges: in r²SCAN it is stable at a charge of +1, 0, −1, −2 and −3; in HSE06 at +1, 0, −1 and −2. A level counts here however deep it is, and needn't dope the crystal. Further charges may be stable in each. Of the levels that can be compared, (0/−1) differs most: r²SCAN and HSE06 put it 23% and 17% of the way up their gaps, and differ by 6% of the gap. These results aren't independent: the hybrid starts from r²SCAN's structures and spins and tries no other charge, and r²SCAN takes HSE06's band edges. The defect wasn't calculated in DD-RSH-CAM.", "Across a series of dopants on Si's site in this crystal, r²SCAN, HSE06 and DD-RSH-CAM mostly agree on the trend of the levels that all three give as values. Among 9 dopants, 36 pairs of those levels have the same charges and lie at least 5% of the gap apart in some functional, and all three put 34 of these pairs in the same order. That leaves out any level that one of them doesn't settle, on which they may agree less. On whether a dopant can turn positive, negative, both or neither anywhere in the gap, they agree for 6 of the 7 whose stable charges all three give."]}, "run_times": {"this_property": ["Our DFT code, r²SCAN single point (10 atoms, 72 k-points): 4 s on 4 vCPUs (AMD EPYC).", "Our DFT code, HSE06 single point with band energies (10 atoms, 60 k-points, bands at 2 k-points): 28 s on 16 vCPUs (AMD EPYC).", "Our DFT code, r²SCAN single point with band energies (10 atoms, 180 k-points, bands at 4 k-points): 5 s on 4 vCPUs (AMD EPYC).", "Our DFT code, r²SCAN DFPT Γ-point phonons, permittivity and Born charges with their ground state (10 atoms, 72 k-points, further k-points of its own for the field's response): 14 s on 16 vCPUs (AMD EPYC).", "pydefect, finite-size charge corrections, 57 runs: 1 to 3 s each on 4 vCPUs, summing to 2.2 min.", "Its runs, timed or not, include those on the perfect crystal, and any on an element, but not those behind its hull of competing phases."]}}